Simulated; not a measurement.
{"formula": "Sr2PuCl8", "space_group": "C2/m", "property": "Bader charges", "method": {"name": "r²SCAN+U (U = 1 eV on Pu), with Bader's analysis of the density", "program": "our DFT code", "known_error": "In our tests on over 100 crystals, our DFT code's and VASP's mean charges of an element differed by 0.01 e in the median, and by about 0.3 e at most, in perchlorates, where our DFT code's match a calculation with all the electrons."}, "notes": ["Sites are numbered by element in the order of the structure's list, and are given only where an element's atoms differ by 0.05 e or more.", "A Bader charge is not an oxidation state: in a salt it's usually smaller, and in an alloy it also counts how the atoms share the space.", "Our own script averages the atoms' charges, and gives any maximum of the density on a bond between two like atoms of a non-metal or metalloid to those atoms.", "The values leave out spin–orbit coupling.", "The remaining notes are on the crystal's structure and ground state.", "r²SCAN+U can choose the wrong magnetic order, or give one to a crystal that really has none."], "caution": "The crystal's structure or ground state is in some doubt; see the notes after the results.", "structure": {"cell": {"a": 12.428, "b": 9.423, "c": 5.917, "beta": 109.17}, "sites": [["Sr", "4i", 0.3464, 0, 0.6323], ["Pu", "2a", 0, 0, 0], ["Cl", "4i", 0.128, 0, 0.7406], ["Cl", "4i", 0.4097, 0, 0.1893], ["Cl", "8j", 0.1469, 0.1874, 0.257]], "relaxed_in": "r²SCAN+U (U = 1 eV on Pu)", "starting_structure": "a calculated one from the Alexandria database"}, "values": {"mean_charges_e": {"Sr": 1.67, "Pu": 2.32, "Cl": -0.71}, "charges_of_unlike_sites_e": {"Cl1": -0.63, "Cl2": -0.82, "Cl3": -0.69}, "mean_basin_volumes_Å3": {"Sr": 19.1, "Pu": 18.1, "Cl": 33.0}}, "ground_state": {"method": "r²SCAN+U", "program": "our DFT code", "energy_above_hull_meV_per_atom": 32, "magnetic_order": "ferromagnetic", "kind_of_order_is_decided_in_this_method": false}, "notes_on_the_results": {"notes": ["The basins leave out 2% of the cell, where the density is under 0.001 electrons per bohr³.", "The remaining notes are on the crystal's structure and ground state.", "The ground state's moments on plutonium are the spins alone, without the orbital moments that spin–orbit coupling brings. The real moments on plutonium, and their order, may be quite different, or they may vanish.", "The magnetic order is undecided, since the lowest states are too close to rank with confidence.", "The gap depends on the order: in r²SCAN+U and on the same k-points, another state, with opposed spins and no net moment, has a gap that is 0.08 eV wider."]}, "run_times": {"this_property": ["Our DFT code, r²SCAN+U single point with Bader charges (11 atoms, 120 k-points, spin-polarised): 35 s on 16 vCPUs (Intel Xeon)."]}}